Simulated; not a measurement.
{"formula": "Cs4Ag2SbP", "space_group": "Amm2", "property": "Bader charges", "method": {"name": "r²SCAN+rVV10, with Bader's analysis of the density", "program": "our DFT code", "known_error": "In our tests on over 100 crystals, our DFT code's and VASP's mean charges of an element differed by 0.01 e in the median, and by about 0.3 e at most, in perchlorates, where our DFT code's match a calculation with all the electrons."}, "notes": ["A Bader charge is not an oxidation state: in a salt it's usually smaller, and in an alloy it also counts how the atoms share the space.", "Our own script averages the atoms' charges, and gives any maximum of the density on a bond between two like atoms of a non-metal or metalloid to those atoms.", "The values leave out spin–orbit coupling.", "The remaining notes are on the crystal's structure and ground state.", "The gap in r²SCAN+rVV10 is typically 20 to 30% too narrow, by our tests."], "values": {"mean_charges_e": {"Cs": 0.7, "Ag": -0.27, "Sb": -1.06, "P": -1.18}, "mean_basin_volumes_Å3": {"Cs": 38.8, "Ag": 30.5, "Sb": 47.0, "P": 36.4}}, "structure": {"cell": {"a": 6.588, "b": 11.25, "c": 8.079}, "sites": [["Cs", "4d", 0, 0.1643, 0], ["Cs", "4e", 0.5, 0.1743, 0.3], ["Ag", "4c", 0.2766, 0, 0.6745], ["Sb", "2a", 0, 0, 0.4297], ["P", "2b", 0.5, 0, 0.914]], "relaxed_in": "r²SCAN+rVV10", "starting_structure": "a calculated one from the Open Quantum Materials Database"}, "ground_state": {"method": "r²SCAN+rVV10", "program": "our DFT code", "energy_above_hull_meV_per_atom": 11, "magnetic_order": "none"}, "run_times": {"this_property": ["Our DFT code, r²SCAN+rVV10 single point with Bader charges (8 atoms, 144 k-points): 25 s on 4 vCPUs (AMD EPYC)."]}}